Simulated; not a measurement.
{"formula": "LiCl", "space_group": "Fm-3m", "property": "the optical frequencies, with the atoms that move in each", "method": {"name": "lattice dynamics at Γ, starting from the crystal as relaxed in optB86b-vdW", "program": "VASP 6.6.1", "run_in": "optB86b-vdW", "as_run": ["VASP calculated the vibrations at Γ from displacements in optB86b-vdW, for the relaxed crystal."], "in_general": "The harmonic frequencies at the zone centre of the primitive cell are calculated in the ground state's own method and magnetic order, for a metal or an insulator. They leave out the longitudinal shift, anharmonicity and the rest of the zone, so they can't show that a crystal is stable. Against 15 or more crystals' measurements, r²SCAN's and HSE06's highest frequency was typically 2 or 3% off, more if soft. Our DFT code gives the force constants, or VASP the forces on displaced atoms, from which our own scripts take them. The scripts impose the crystal's symmetry and the acoustic sum rule, and find the modes."}, "notes": ["VASP calculated the vibrations at Γ from displacements in optB86b-vdW, for the relaxed crystal."], "values": {"lowest_optical_vibration_at_Γ_in_cm⁻¹": 204, "highest_vibration_at_Γ_without_the_longitudinal_shift_in_cm⁻¹": 204}, "structure": {"cell": {"a": 5.096}, "sites": [["Li", "4a", 0, 0, 0], ["Cl", "4b", 0.5, 0.5, 0.5]], "relaxed_in": "optB86b-vdW", "starting_structure": "a measured one from the Crystallography Open Database"}, "notes_on_the_results": {"notes": ["Optical vibrations at Γ in cm⁻¹: 204 (×3). Its kinetic energy is 84% Li and 16% Cl. In a polar crystal these are the transverse frequencies.", "Each element's frequency in cm⁻¹, if one of its atoms moved in every primitive cell, all in step, with the other atoms held, as a root mean square over sites and directions: Li 186 and Cl 82. That leaves out the forces between an atom and its own copies, the nearest 3.6 Å away, so an atom that moved alone could be far faster. The root mean square of all the frequencies at Γ, with the three acoustic ones as zero, is 144 cm⁻¹."]}, "run_times": {"this_calculation": ["VASP, optB86b-vdW forces in one displaced cell for Γ phonons, 2 runs (2 atoms, 7×7×7 k-mesh): 13 to 15 s each on 16 vCPUs."]}}